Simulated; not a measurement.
{"subject": "Diffusion of Al along the Σ3 (110) twist boundary of Mo (bcc)", "series": ["Solutes and the host's own atoms diffusing along the Σ3 (110) twist boundary of Mo (bcc), in which the moving element changes", "Diffusion of Al along grain boundaries of Mo (bcc), in which the boundary changes", "Diffusion of Al along the Σ3 (110) twist boundary of metals, in which the host changes"], "method": "Plane-wave PAW r²SCAN, at a cutoff of 450 eV, with no spin–orbit coupling, zero-point energy, tunnelling or entropy. The periodic cell has 156 sites and one defect, 9.5 Å from its images. Its size is fixed, as are the atoms at its second boundary, 15.6 Å away on one side and 13.5 Å on the other side. The perfect crystal's cell has 128 sites, and meshes that are about as dense. A learned potential proposed the defect's forms and the hops between them, some of several atoms at once, within about 4.5 Å of the boundary. An optimiser of ours then relaxed on r²SCAN's forces the forms that might be lowest, and the forms and saddles of the lowest routes, aiming at 0.03 eV/Å, on 4 k-points and with a Gaussian smearing of 0.25 eV. Those runs had no spin. It passed by those of the host's hops that the potential, corrected by the case's DFT results, put about 0.3 eV or more under their route's top. Hops in which atoms pass from site to site in a ring round the cell were left out. Each relaxed hop was traced from end to end, in steps that move no atom by more than about 1 Å, so a short one may have no points but its ends and its top. No frequencies were calculated. Each energy is a single point on 23 k-points, with a search for lower electronic states, extrapolated from a smearing of 0.15 eV. There the program solves a few k-points and interpolates to the rest, and the search's trials take a coarser mesh. The other methods are such single points on r²SCAN's deciding structures, on 23 k-points, scaled to their own volume of Mo: PBEsol (300 eV, lengths × 0.9932) and RPBE (300 eV, lengths × 1.008). Lengths, charges and moments are r²SCAN's. A route is a chain of hops that carries Al on without end, at least partly along the named direction, and its migration barrier is its highest point over that defect's lowest form. A guest and its vacancy or extra atom travel together, within about half the cell's width, so routes on which they part are left out. Each activation energy counts from the lowest state in its own cell, so where the boundary binds the mover it can have a higher one than the crystal and still carry more. An activation energy adds the cost of forming that defect from the lowest state of Al in the same cell, with the host's atoms taken from or given to the perfect crystal.", "known_errors": "In random cases without a gap, a second search, twice as hard and on another potential, changed the easiest direction's value by 0.03 eV on average (2% of the mean value), and by over 0.1 eV in 4 of 32, and the other direction's by 0.02 eV on average (1% of the mean value), and by over 0.1 eV in 3 of 32. In tests, mostly of metals' grain boundaries, a new search in a cell of about twice the area changed the easiest direction's value by 0.15 eV on average (8% of the mean value), and by over 0.1 eV in 7 of 12, and the other direction's by 0.13 eV on average (6% of the mean value), and by over 0.1 eV in 3 of 11. One ordered boundary or interface at 0 K isn't a real one, which is more disordered and has many routes.", "lab_check": "This sort missed its lab check, of activation energies in metals. Differences between guests in one metal were off by 0.41 eV, or 148% of their measured size. Differences between metals' self-diffusion were off by 0.50 eV, or 54% of their measured size. Most guests' measurements are of the triple product, which includes segregation, and were compared with the route's top over the guest in the perfect crystal. The median of three of our higher-energy boundaries stood for a polycrystal. Each was taken in its easiest direction, though a real polycrystal needs the harder ones too.", "clean_boundary": {"method": "r²SCAN", "crystal": "bcc", "sigma": 3, "disorientation_deg": 60.0, "energy_J_m2": 0.673, "excess_volume_A": 0.07, "work_of_separation_J_m2": 5.39, "roomiest_hole_radius_A": 1.93, "roomiest_hole_radius_in_the_bulk_A": 1.76, "repeat_in_coincidence_cells": 1, "found_by": "A search of 2,604 trials on interatomic potentials, ranked by the learned PET-MAD, varied the grains' slide, the boundary's number of atoms and its repeat, at the crystal's composition. r²SCAN relaxed the lowest candidates, and this is the lowest of those that ended soundly, or the simplest that ties with it."}, "doubts": ["Some of these results are doubtful; see the notes after them."], "in_the_perfect_crystal": [{"defect": "Al on a site", "searched": {"PET-MAD": {"starts": 5, "forms": 1}, "r²SCAN": {"forms": 1}}, "forms": [{"form": "A", "Al": {"neighbours_A": {"Mo": [2.76, 2.76, 2.76, 2.76, 2.76, 2.76, 2.76, 2.76, 3.11, 3.11, 3.11, 3.11, 3.11, 3.11]}, "next_atom_beyond_those_A": 4.46, "Voronoi_volume_A3": 15.9, "from_the_nearest_Mo_site_A": 0.0, "Bader_charge_e": 1.03}, "over_the_lowest_form_eV": {"r²SCAN": 0.0}}], "lowest_form_over_the_lowest_state_of_Al_here_eV": {"r²SCAN": 0.0, "PBEsol": 0.0, "RPBE": 0.0}}, {"defect": "Al in place of Mo, with one Mo vacancy", "searched": {"PET-MAD": {"starts": 25, "forms": 7, "paths": 24}, "r²SCAN": {"forms": 8, "paths": 5, "further_tops_looked_at": 4}}, "forms": [{"form": "A", "Al": {"neighbours_A": {"Mo": [2.73, 2.73, 2.73, 2.78, 2.78, 2.78, 2.86, 3.03, 3.03, 3.03, 3.18, 3.18, 3.18]}, "next_atom_beyond_those_A": 4.33, "Voronoi_volume_A3": 17.6, "from_the_nearest_Mo_site_A": 0.13, "Bader_charge_e": 0.94}, "emptiest_Mo_site_before_it_was_emptied": {"neighbours_A": {"Mo": [2.73, 2.73, 2.73, 2.73, 2.73, 2.73, 2.73, 2.73, 3.15, 3.15, 3.15, 3.15, 3.15, 3.15]}, "next_atom_beyond_those_A": 4.46, "Voronoi_volume_A3": 15.6}, "nearest_atom_to_that_site_now_A": 2.6, "Al_to_that_A": 2.6, "over_the_lowest_form_eV": {"r²SCAN": 0.0}}, {"form": "B", "Al": {"neighbours_A": {"Mo": [2.76, 2.76, 2.76, 2.76, 2.76, 2.76, 2.76, 2.77, 3.11, 3.11, 3.11, 3.11, 3.11, 3.11]}, "next_atom_beyond_those_A": 4.46, "Voronoi_volume_A3": 15.9, "from_the_nearest_Mo_site_A": 0.01, "Bader_charge_e": 1.02}, "emptiest_Mo_site_before_it_was_emptied": {"neighbours_A": {"Mo": [2.73, 2.73, 2.73, 2.73, 2.73, 2.73, 2.73, 2.73, 3.15, 3.15, 3.15, 3.15, 3.15, 3.15]}, "next_atom_beyond_those_A": 4.46, "Voronoi_volume_A3": 15.6}, "nearest_atom_to_that_site_now_A": 2.7, "Al_to_that_A": 5.22, "over_the_lowest_form_eV": {"r²SCAN": 0.08}}, {"form": "C", "Al": {"neighbours_A": {"Mo": [2.75, 2.76, 2.76, 2.76, 2.76, 2.76, 2.76, 2.76, 3.1, 3.1, 3.1, 3.1, 3.11]}, "next_atom_beyond_those_A": 4.44, "Voronoi_volume_A3": 16.2, "from_the_nearest_Mo_site_A": 0.0, "Bader_charge_e": 0.92}, "emptiest_Mo_site_before_it_was_emptied": {"neighbours_A": {"Mo": [2.73, 2.73, 2.73, 2.73, 2.73, 2.73, 2.73, 2.73, 3.15, 3.15, 3.15, 3.15, 3.15, 3.15]}, "next_atom_beyond_those_A": 4.46, "Voronoi_volume_A3": 15.6}, "nearest_atom_to_that_site_now_A": 2.71, "Al_to_that_A": 3.15, "over_the_lowest_form_eV": {"r²SCAN": 0.32}}], "lowest_form_over_the_lowest_state_of_Al_here_eV": {"r²SCAN": 2.97, "PBEsol": 2.89, "RPBE": 2.67}, "main_hops": [{"hop": 1, "between_forms": ["A", "A"], "atoms_that_move_A": [["Al", 2.47]], "Al_at_the_top": {"neighbours_A": {"Mo": [2.66, 2.66, 2.66, 2.66, 2.66, 2.66]}, "next_atom_beyond_those_A": 3.39, "Voronoi_volume_A3": 19.4, "Bader_charge_e": 1.1}, "top_over_its_two_ends_eV": {"r²SCAN": [0.77, 0.77]}, "top_over_the_lowest_form_eV": {"r²SCAN": 0.77}}, {"hop": 2, "between_forms": ["A", "C"], "atoms_that_move_A": [["Mo", 2.68]], "Mo_at_the_top": {"neighbours_A": {"Mo": [2.64, 2.65, 2.66, 2.69, 2.69], "Al": [2.7]}, "next_atom_beyond_those_A": 3.28, "Voronoi_volume_A3": 19.2, "Bader_charge_e": -0.08}, "top_over_its_two_ends_eV": {"r²SCAN": [1.48, 1.16]}, "top_over_the_lowest_form_eV": {"r²SCAN": 1.48}}], "lowest_route_in_any_direction": {"hops_in_a_repeat": 5, "repeat_A": 2.74, "highest_hop": 2, "migration_barrier_eV": {"r²SCAN": 1.48, "PBEsol": 1.38, "RPBE": 1.31}}}, {"defect": "Al as an interstitial, or on a site beside an interstitial Mo atom", "not_calculated": "The learned potential put this defect's forms, and any routes that it found, over 1 eV above another's."}], "at_the_boundary": [{"defect": "Al on a site", "searched": {"PET-MAD": {"starts": 28, "forms": 12}, "r²SCAN": {"forms": 7}}, "forms": [{"form": "A", "Al": {"height_A": 1.19, "neighbours_A": {"Mo": [2.7, 2.7, 2.71, 2.73, 2.74, 2.76, 2.81, 2.84, 3.02, 3.08, 3.11, 3.12, 3.12]}, "next_atom_beyond_those_A": 3.75, "Voronoi_volume_A3": 15.9, "from_the_nearest_Mo_site_A": 0.07, "Bader_charge_e": 1.02}, "over_the_lowest_form_eV": {"r²SCAN": 0.0}}, {"form": "B", "Al": {"height_A": 1.22, "neighbours_A": {"Mo": [2.7, 2.71, 2.72, 2.73, 2.74, 2.76, 2.81, 2.85, 3.02, 3.08, 3.11, 3.11, 3.12]}, "next_atom_beyond_those_A": 3.74, "Voronoi_volume_A3": 15.9, "from_the_nearest_Mo_site_A": 0.08, "Bader_charge_e": 1.02}, "over_the_lowest_form_eV": {"r²SCAN": 0.0}}, {"form": "C", "Al": {"height_A": 1.23, "neighbours_A": {"Mo": [2.71, 2.71, 2.71, 2.72, 2.74, 2.76, 2.8, 2.82, 3.02, 3.1, 3.1, 3.14, 3.15]}, "next_atom_beyond_those_A": 3.85, "Voronoi_volume_A3": 15.9, "from_the_nearest_Mo_site_A": 0.08, "Bader_charge_e": 1.0}, "over_the_lowest_form_eV": {"r²SCAN": 0.06}}], "lowest_form_over_the_lowest_state_of_Al_here_eV": {"r²SCAN": 0.0, "PBEsol": 0.0, "RPBE": 0.0}}, {"defect": "Al in place of Mo, with one Mo vacancy", "searched": {"PET-MAD": {"starts": 292, "forms": 320, "paths": 1504}, "r²SCAN": {"forms": 34, "paths": 30, "further_tops_looked_at": 22}}, "forms": [{"form": "A", "Al": {"height_A": 1.17, "neighbours_A": {"Mo": [2.7, 2.7, 2.75, 2.76, 2.78, 2.8, 2.93, 2.94, 2.97, 3.0, 3.21, 3.23]}, "next_atom_beyond_those_A": 3.76, "Voronoi_volume_A3": 17.7, "from_the_nearest_Mo_site_A": 0.23, "Bader_charge_e": 0.9}, "emptiest_Mo_site_before_it_was_emptied": {"height_A": 1.17, "neighbours_A": {"Mo": [2.7, 2.7, 2.7, 2.71, 2.73, 2.73, 2.74, 2.77, 3.13, 3.14, 3.15, 3.16, 3.22]}, "next_atom_beyond_those_A": 3.8, "Voronoi_volume_A3": 15.8}, "nearest_atom_to_that_site_now_A": 2.48, "Al_to_that_A": 2.48, "over_the_lowest_form_eV": {"r²SCAN": 0.0}}, {"form": "B", "Al": {"height_A": 1.2, "neighbours_A": {"Mo": [2.69, 2.7, 2.75, 2.76, 2.78, 2.8, 2.93, 2.94, 2.97, 3.0, 3.21, 3.23]}, "next_atom_beyond_those_A": 3.76, "Voronoi_volume_A3": 17.7, "from_the_nearest_Mo_site_A": 0.23, "Bader_charge_e": 0.9}, "emptiest_Mo_site_before_it_was_emptied": {"height_A": 1.19, "neighbours_A": {"Mo": [2.7, 2.71, 2.71, 2.71, 2.73, 2.73, 2.74, 2.77, 3.13, 3.14, 3.15, 3.16, 3.22]}, "next_atom_beyond_those_A": 3.79, "Voronoi_volume_A3": 15.8}, "nearest_atom_to_that_site_now_A": 2.49, "Al_to_that_A": 2.49, "over_the_lowest_form_eV": {"r²SCAN": 0.01}}, {"form": "C", "Al": {"height_A": 1.21, "neighbours_A": {"Mo": [2.69, 2.7, 2.75, 2.76, 2.77, 2.79, 2.93, 2.97, 2.99, 2.99, 3.23, 3.23]}, "next_atom_beyond_those_A": 3.83, "Voronoi_volume_A3": 17.7, "from_the_nearest_Mo_site_A": 0.24, "Bader_charge_e": 0.91}, "emptiest_Mo_site_before_it_was_emptied": {"height_A": 1.19, "neighbours_A": {"Mo": [2.7, 2.7, 2.71, 2.71, 2.73, 2.73, 2.75, 2.8, 3.12, 3.14, 3.14, 3.15, 3.16]}, "next_atom_beyond_those_A": 3.8, "Voronoi_volume_A3": 15.8}, "nearest_atom_to_that_site_now_A": 2.48, "Al_to_that_A": 2.48, "over_the_lowest_form_eV": {"r²SCAN": 0.07}}, {"form": "D", "Al": {"height_A": 1.19, "neighbours_A": {"Mo": [2.67, 2.68, 2.68, 2.8, 2.86, 2.88, 2.92, 2.97, 2.98, 3.0, 3.26, 3.26]}, "next_atom_beyond_those_A": 3.54, "Voronoi_volume_A3": 17.9, "from_the_nearest_Mo_site_A": 0.27, "Bader_charge_e": 1.0}, "emptiest_Mo_site_before_it_was_emptied": {"height_A": 1.19, "neighbours_A": {"Mo": [2.7, 2.7, 2.71, 2.71, 2.73, 2.73, 2.75, 2.8, 3.12, 3.14, 3.14, 3.15, 3.16]}, "next_atom_beyond_those_A": 3.8, "Voronoi_volume_A3": 15.8}, "nearest_atom_to_that_site_now_A": 2.46, "Al_to_that_A": 2.46, "over_the_lowest_form_eV": {"r²SCAN": 0.07}}, {"form": "E", "Al": {"height_A": 1.21, "neighbours_A": {"Mo": [2.68, 2.69, 2.75, 2.75, 2.76, 2.77, 2.91, 3.0, 3.0, 3.15, 3.22, 3.23]}, "next_atom_beyond_those_A": 3.67, "Voronoi_volume_A3": 17.8, "from_the_nearest_Mo_site_A": 0.15, "Bader_charge_e": 0.98}, "emptiest_Mo_site_before_it_was_emptied": {"height_A": 1.19, "neighbours_A": {"Mo": [2.7, 2.7, 2.71, 2.71, 2.73, 2.73, 2.75, 2.8, 3.12, 3.14, 3.14, 3.15, 3.16]}, "next_atom_beyond_those_A": 3.8, "Voronoi_volume_A3": 15.8}, "nearest_atom_to_that_site_now_A": 2.56, "Al_to_that_A": 2.58, "over_the_lowest_form_eV": {"r²SCAN": 0.16}}, {"form": "F", "Al": {"height_A": 1.22, "neighbours_A": {"Mo": [2.69, 2.69, 2.69, 2.72, 2.72, 2.74, 2.82, 2.86, 2.99, 2.99, 3.03, 3.13]}, "next_atom_beyond_those_A": 3.66, "Voronoi_volume_A3": 15.9, "from_the_nearest_Mo_site_A": 0.15, "Bader_charge_e": 0.96}, "emptiest_Mo_site_before_it_was_emptied": {"height_A": 1.19, "neighbours_A": {"Mo": [2.7, 2.71, 2.71, 2.71, 2.73, 2.73, 2.74, 2.77, 3.13, 3.14, 3.15, 3.16, 3.22]}, "next_atom_beyond_those_A": 3.79, "Voronoi_volume_A3": 15.8}, "nearest_atom_to_that_site_now_A": 2.53, "Al_to_that_A": 3.24, "over_the_lowest_form_eV": {"r²SCAN": 0.31}}, {"form": "G", "Al": {"height_A": 1.17, "neighbours_A": {"Mo": [2.69, 2.7, 2.7, 2.73, 2.74, 2.76, 2.8, 2.83, 3.01, 3.06, 3.1, 3.12, 3.12]}, "next_atom_beyond_those_A": 3.94, "Voronoi_volume_A3": 15.8, "from_the_nearest_Mo_site_A": 0.13, "Bader_charge_e": 0.99}, "emptiest_Mo_site_before_it_was_emptied": {"height_A": 1.19, "neighbours_A": {"Mo": [2.7, 2.7, 2.71, 2.71, 2.73, 2.73, 2.75, 2.8, 3.12, 3.14, 3.14, 3.15, 3.16]}, "next_atom_beyond_those_A": 3.8, "Voronoi_volume_A3": 15.8}, "nearest_atom_to_that_site_now_A": 2.54, "Al_to_that_A": 3.79, "over_the_lowest_form_eV": {"r²SCAN": 0.32}}, {"form": "H", "Al": {"height_A": 1.03, "neighbours_A": {"Mo": [2.74, 2.76, 2.76, 2.77, 2.77, 2.8, 2.88, 3.0, 3.05, 3.15, 3.18, 3.19]}, "next_atom_beyond_those_A": 3.55, "Voronoi_volume_A3": 18.2, "from_the_nearest_Mo_site_A": 0.2, "Bader_charge_e": 0.83}, "emptiest_Mo_site_before_it_was_emptied": {"height_A": 1.19, "neighbours_A": {"Mo": [2.7, 2.71, 2.71, 2.71, 2.73, 2.73, 2.74, 2.77, 3.13, 3.14, 3.15, 3.16, 3.22]}, "next_atom_beyond_those_A": 3.79, "Voronoi_volume_A3": 15.8}, "nearest_atom_to_that_site_now_A": 2.54, "Al_to_that_A": 2.54, "over_the_lowest_form_eV": {"r²SCAN": 0.33}}, {"form": "I", "Al": {"height_A": 1.06, "neighbours_A": {"Mo": [2.73, 2.76, 2.77, 2.77, 2.78, 2.78, 2.88, 3.05, 3.06, 3.15, 3.18, 3.18]}, "next_atom_beyond_those_A": 3.63, "Voronoi_volume_A3": 18.4, "from_the_nearest_Mo_site_A": 0.18, "Bader_charge_e": 0.82}, "emptiest_Mo_site_before_it_was_emptied": {"height_A": 1.18, "neighbours_A": {"Mo": [2.7, 2.7, 2.7, 2.71, 2.73, 2.73, 2.75, 2.8, 3.12, 3.14, 3.14, 3.15, 3.16]}, "next_atom_beyond_those_A": 3.79, "Voronoi_volume_A3": 15.8}, "nearest_atom_to_that_site_now_A": 2.55, "Al_to_that_A": 2.55, "over_the_lowest_form_eV": {"r²SCAN": 0.39}}, {"form": "J", "Al": {"height_A": 1.03, "neighbours_A": {"Mo": [2.74, 2.75, 2.76, 2.77, 2.77, 2.78, 2.88, 3.06, 3.06, 3.15, 3.18, 3.18]}, "next_atom_beyond_those_A": 3.64, "Voronoi_volume_A3": 18.4, "from_the_nearest_Mo_site_A": 0.2, "Bader_charge_e": 0.82}, "emptiest_Mo_site_before_it_was_emptied": {"height_A": 1.19, "neighbours_A": {"Mo": [2.7, 2.7, 2.71, 2.71, 2.73, 2.73, 2.75, 2.8, 3.12, 3.14, 3.14, 3.15, 3.16]}, "next_atom_beyond_those_A": 3.8, "Voronoi_volume_A3": 15.8}, "nearest_atom_to_that_site_now_A": 2.53, "Al_to_that_A": 2.53, "over_the_lowest_form_eV": {"r²SCAN": 0.39}}], "main_hops": [{"hop": 1, "between_forms": ["D", "E"], "atoms_that_move_A": [["Al", 2.31]], "Al_at_the_top": {"height_A": 1.12, "neighbours_A": {"Mo": [2.65, 2.65, 2.67, 2.7, 2.71, 2.79, 2.93]}, "next_atom_beyond_those_A": 3.24, "Voronoi_volume_A3": 19.1, "Bader_charge_e": 1.04}, "top_over_its_two_ends_eV": {"r²SCAN": [0.4, 0.31]}, "top_over_the_lowest_form_eV": {"r²SCAN": 0.47}}, {"hop": 2, "between_forms": ["H", "I"], "atoms_that_move_A": [["Al", 2.38]], "Al_at_the_top": {"height_A": 0.03, "neighbours_A": {"Mo": [2.63, 2.63, 2.77, 2.78, 2.88, 2.92, 3.12, 3.17]}, "next_atom_beyond_those_A": 3.39, "Voronoi_volume_A3": 20.0, "Bader_charge_e": 0.98}, "top_over_its_two_ends_eV": {"r²SCAN": [0.56, 0.5]}, "top_over_the_lowest_form_eV": {"r²SCAN": 0.89}}, {"hop": 3, "between_forms": ["B", "one that isn't listed"], "atoms_that_move_A": [["Mo", 2.64]], "Mo_at_the_top": {"height_A": 1.11, "neighbours_A": {"Mo": [2.63, 2.64, 2.66, 2.82, 2.84, 2.86, 2.96, 3.1], "Al": [2.94]}, "next_atom_beyond_those_A": 3.49, "Voronoi_volume_A3": 18.7, "Bader_charge_e": 0.01}, "top_over_the_lowest_form_eV": {"r²SCAN": 1.13}}, {"hop": 4, "between_forms": ["F", "E"], "atoms_that_move_A": [["Mo", 2.55]], "Mo_at_the_top": {"height_A": 1.19, "neighbours_A": {"Mo": [2.63, 2.63, 2.63, 2.71, 2.79], "Al": [2.78]}, "next_atom_beyond_those_A": 3.12, "Voronoi_volume_A3": 18.9, "Bader_charge_e": -0.02}, "top_over_its_two_ends_eV": {"r²SCAN": [0.91, 1.06]}, "top_over_the_lowest_form_eV": {"r²SCAN": 1.23}}, {"hop": 5, "between_forms": ["one that isn't listed", "one that isn't listed"], "atoms_that_move_A": [["Mo", 2.62]], "Mo_at_the_top": {"height_A": 1.07, "neighbours_A": {"Mo": [2.64, 2.65, 2.68, 2.79, 2.81, 2.81, 2.99, 3.13, 3.14]}, "next_atom_beyond_those_A": 3.52, "Voronoi_volume_A3": 19.1, "Bader_charge_e": 0.08}, "top_over_the_lowest_form_eV": {"r²SCAN": 1.34}}, {"hop": 6, "between_forms": ["one that isn't listed", "G"], "atoms_that_move_A": [["Mo", 2.41]], "Mo_at_the_top": {"height_A": 0.03, "neighbours_A": {"Mo": [2.59, 2.6, 2.75, 2.76, 2.84, 2.84], "Al": [3.06]}, "next_atom_beyond_those_A": 3.29, "Voronoi_volume_A3": 19.5, "Bader_charge_e": 0.12}, "top_over_the_lowest_form_eV": {"r²SCAN": 1.35}}, {"hop": 7, "between_forms": ["one that isn't listed", "one that isn't listed"], "atoms_that_move_A": [["Mo", 2.42]], "Mo_at_the_top": {"height_A": 0.13, "neighbours_A": {"Mo": [2.59, 2.59, 2.75, 2.76, 2.83, 2.86], "Al": [3.04]}, "next_atom_beyond_those_A": 3.31, "Voronoi_volume_A3": 19.5, "Bader_charge_e": 0.12}, "top_over_the_lowest_form_eV": {"r²SCAN": 1.35}}, {"hop": 8, "between_forms": ["G", "J"], "atoms_that_move_A": [["Mo", 2.7]], "Mo_at_the_top": {"height_A": 1.14, "neighbours_A": {"Mo": [2.62, 2.62, 2.67, 2.77, 2.78, 2.89, 3.05, 3.13], "Al": [2.97]}, "next_atom_beyond_those_A": 3.56, "Voronoi_volume_A3": 18.9, "Bader_charge_e": 0.03}, "top_over_its_two_ends_eV": {"r²SCAN": [1.06, 0.99]}, "top_over_the_lowest_form_eV": {"r²SCAN": 1.38}}], "lowest_route_along_[1-12]": {"hops_in_a_repeat": 27, "repeat_A": {"[1-12]": 7.72, "[1-1-1]": 0.0}, "highest_hop": 8, "migration_barrier_eV": {"r²SCAN": 1.38, "PBEsol": 1.28, "RPBE": 1.23}}, "lowest_route_along_[1-1-1]": {"hops_in_a_repeat": 6, "repeat_A": {"[1-12]": 0.0, "[1-1-1]": 2.73}, "highest_hop": 4, "migration_barrier_eV": {"r²SCAN": 1.23, "PBEsol": 1.16, "RPBE": 1.1}}}, {"defect": "Al as an interstitial, or on a site beside an interstitial Mo atom", "not_calculated": "The learned potential put this defect's forms, and any routes that it found, over 1 eV above another's."}], "result": {"in the perfect crystal": {"carried_in_r²SCAN_by": "Al in place of Mo, with one Mo vacancy", "activation_energy_eV": {"r²SCAN": 4.45, "PBEsol": 4.27, "RPBE": 3.99}}, "along [1-12]": {"carried_in_r²SCAN_by": "Al in place of Mo, with one Mo vacancy", "activation_energy_eV": {"r²SCAN": 3.8, "PBEsol": 3.68, "RPBE": 3.41}}, "along [1-1-1]": {"carried_in_r²SCAN_by": "Al in place of Mo, with one Mo vacancy", "activation_energy_eV": {"r²SCAN": 3.64, "PBEsol": 3.56, "RPBE": 3.29}}, "segregation_energy_eV_negative_if_bound": {"r²SCAN": 0.02, "PBEsol": 0.05, "RPBE": 0.03}, "easiest_top_over_the_lowest_state_in_the_perfect_crystal_eV": {"r²SCAN": 3.67, "PBEsol": 3.61, "RPBE": 3.31}, "easiest_direction_less_the_perfect_crystal_eV": {"r²SCAN": -0.81, "PBEsol": -0.71, "RPBE": -0.7}, "agreement": "The methods agree on the sign. In r²SCAN, PBEsol and RPBE the activation energy is lower along the boundary. They span 0.11 eV, or 14% of the largest.", "with_the_segregation_energy_counted": {"about": "That difference plus the segregation energy is the change in the activation energy of the flux of Al, while it's dilute and in equilibrium with the perfect crystal. A strongly bound one soon fills its sites, and then gains less.", "easiest_direction_less_the_perfect_crystal_eV": {"r²SCAN": -0.78, "PBEsol": -0.66, "RPBE": -0.67}, "agreement": "The methods agree on the sign. In r²SCAN, PBEsol and RPBE that flux has a lower activation energy along the boundary. They span 0.12 eV, or 15% of the largest."}, "log10_rates": {"about": "The common logarithm of (kT/h) exp(−E/kT), per second, with that activation energy as E. The prefactor is assumed, and entropies and correlation are left out, so it may be off by a few powers of ten.", "at_100_C": {"easiest direction": {"r²SCAN": -36.3, "PBEsol": -35.2, "RPBE": -31.5, "spread": 4.8}, "perfect crystal": {"r²SCAN": -47.2, "PBEsol": -44.8, "RPBE": -41.0, "spread": 6.2}}, "at_400_C": {"easiest direction": {"r²SCAN": -14.1, "PBEsol": -13.5, "RPBE": -11.5, "spread": 2.6}, "perfect crystal": {"r²SCAN": -20.2, "PBEsol": -18.8, "RPBE": -16.7, "spread": 3.5}}}}, "structures": {"of": "Al in place of Mo, with one Mo vacancy, at the boundary, relaxed in r²SCAN", "cell_A": [[7.7178, 5.4573, 0.0], [-7.7178, 5.4573, 0.0], [-1.2939, -1.0299, 29.1011]], "boundary_at_z_A": 14.55, "symbols": "Mo Mo Mo Mo Mo Mo Mo Mo Mo Mo Mo Mo Mo Mo Mo Mo Mo Mo Mo Mo Mo Mo Mo Mo Mo Mo Mo Mo Mo Mo Mo Mo Mo Mo Mo Mo Mo Mo Mo Mo Mo Mo Mo Mo Mo Mo Mo Mo Mo Mo Mo Mo Mo Mo Mo Mo Mo Mo Mo Mo Mo Mo Mo Mo Mo Mo Mo Mo Mo Mo Mo Mo Mo Mo Mo Mo Mo Mo Mo Mo Mo Mo Mo Mo Mo Mo Mo Mo Mo Mo Mo Mo Mo Mo Mo Mo Mo Mo Mo Mo Mo Mo Mo Mo Mo Mo Mo Mo Mo Mo Mo Mo Mo Mo Mo Mo Mo Mo Mo Mo Mo Mo Mo Mo Mo Mo Mo Mo Mo Mo Mo Mo Mo Mo Mo Mo Mo Mo Mo Mo Mo Mo Mo Mo Mo Mo Mo Mo Mo Mo Mo Mo Mo Mo Al", "lowest_form_A": [[3.86, 1.38, 0.01], [6.44, 2.28, 0.08], [1.28, 0.44, 0.08], [3.84, 1.32, 26.81], [1.29, -0.52, 26.82], [6.42, 0.38, 26.88], [3.86, 4.11, 0.01], [6.44, 5.01, 0.08], [1.28, 3.16, 0.08], [3.84, 4.05, 26.81], [1.29, 2.2, 26.82], [6.42, 3.11, 26.88], [3.86, 6.83, 0.01], [6.44, 7.74, 0.08], [1.28, 5.89, 0.08], [3.84, 6.77, 26.81], [1.29, 4.93, 26.82], [6.42, 5.84, 26.88], [3.86, 9.56, 0.01], [6.44, 10.47, 0.08], [1.28, 8.62, 0.08], [3.84, 9.5, 26.81], [1.29, 7.66, 26.82], [6.42, 8.56, 26.88], [5.14, 0.46, 2.28], [2.58, 2.28, 2.28], [0.0, 1.37, 2.29], [3.86, 1.38, 4.51], [1.29, 0.46, 4.51], [6.43, 2.29, 4.51], [5.15, 0.48, 6.75], [0.0, 1.39, 6.75], [2.58, 2.29, 6.74], [1.29, 0.48, 8.97], [6.44, 2.3, 8.99], [3.86, 1.4, 8.99], [-0.0, 1.39, 11.19], [2.57, 2.31, 11.21], [5.14, 0.49, 11.2], [1.28, 0.5, 13.41], [3.88, 1.35, 13.44], [-0.01, 1.28, 15.69], [5.14, -0.56, 15.68], [2.57, 0.34, 15.76], [6.42, 0.36, 17.91], [1.27, -0.54, 17.94], [3.85, 1.26, 17.93], [-0.02, 1.28, 20.15], [2.56, 0.36, 20.15], [5.13, -0.54, 20.14], [1.27, -0.54, 22.38], [3.85, 1.29, 22.38], [6.42, 0.38, 22.39], [2.56, 0.39, 24.6], [-0.01, 1.3, 24.61], [5.14, -0.53, 24.61], [5.14, 3.19, 2.28], [2.57, 5.01, 2.28], [0.0, 4.1, 2.29], [3.86, 4.11, 4.5], [1.29, 3.2, 4.51], [6.43, 5.02, 4.51], [5.14, 3.2, 6.74], [0.0, 4.11, 6.74], [2.57, 5.02, 6.76], [1.29, 3.2, 8.97], [6.43, 5.03, 8.98], [3.86, 4.12, 8.99], [0.03, 4.13, 11.15], [2.57, 5.05, 11.22], [5.14, 3.22, 11.2], [6.44, 2.39, 13.38], [1.26, 3.27, 13.38], [3.85, 4.12, 13.43], [-0.04, 3.99, 15.7], [5.12, 2.19, 15.74], [2.56, 3.06, 15.73], [6.42, 3.09, 17.92], [1.26, 2.19, 17.93], [3.82, 4.01, 17.92], [-0.02, 4.01, 20.14], [2.56, 3.1, 20.14], [5.13, 2.19, 20.14], [1.27, 2.19, 22.38], [3.85, 4.02, 22.38], [6.42, 3.1, 22.39], [2.56, 3.11, 24.6], [-0.01, 4.03, 24.61], [5.14, 2.2, 24.61], [5.14, 5.92, 2.28], [2.58, 7.74, 2.28], [-0.0, 6.83, 2.29], [3.86, 6.83, 4.51], [1.29, 5.92, 4.51], [6.43, 7.74, 4.51], [5.14, 5.93, 6.75], [0.0, 6.84, 6.75], [2.58, 7.75, 6.74], [1.29, 5.94, 8.97], [6.43, 7.76, 8.97], [3.86, 6.86, 8.99], [-0.01, 6.83, 11.24], [2.55, 7.74, 11.23], [5.14, 5.95, 11.2], [6.43, 5.1, 13.4], [3.83, 6.8, 13.47], [-0.03, 6.75, 15.61], [5.1, 4.91, 15.74], [2.5, 5.8, 15.61], [6.41, 5.82, 17.93], [1.27, 4.92, 17.9], [3.83, 6.73, 17.92], [-0.02, 6.73, 20.14], [2.55, 5.83, 20.14], [5.13, 4.92, 20.15], [1.27, 4.92, 22.38], [3.85, 6.75, 22.38], [6.42, 5.83, 22.39], [2.56, 5.84, 24.6], [-0.01, 6.75, 24.61], [5.14, 4.93, 24.61], [5.14, 8.64, 2.28], [2.57, 10.47, 2.28], [0.0, 9.55, 2.29], [3.86, 9.56, 4.51], [1.29, 8.65, 4.51], [6.43, 10.48, 4.51], [5.14, 8.66, 6.74], [0.0, 9.57, 6.75], [2.58, 10.48, 6.75], [1.28, 8.66, 8.98], [6.42, 10.48, 8.96], [3.85, 9.57, 8.99], [0.01, 9.6, 11.2], [2.57, 10.5, 11.2], [5.15, 8.7, 11.23], [6.45, 7.83, 13.38], [1.26, 8.64, 13.38], [3.85, 9.56, 13.46], [-0.01, 9.48, 15.68], [5.1, 7.61, 15.71], [2.56, 8.53, 15.73], [6.42, 8.54, 17.92], [1.26, 7.63, 17.9], [3.85, 9.45, 17.93], [-0.02, 9.46, 20.14], [2.56, 8.55, 20.15], [5.13, 7.65, 20.15], [1.27, 7.65, 22.38], [3.85, 9.47, 22.38], [6.42, 8.56, 22.39], [2.56, 8.57, 24.6], [-0.01, 9.48, 24.61], [5.14, 7.66, 24.61], [6.63, -0.31, 13.38]], "top_of_the_easiest_route_A": [[3.86, 1.38, 0.01], [6.44, 2.28, 0.08], [1.28, 0.44, 0.08], [3.84, 1.32, 26.81], [1.29, -0.52, 26.82], [6.42, 0.38, 26.88], [3.86, 4.11, 0.01], [6.44, 5.01, 0.08], [1.28, 3.16, 0.08], [3.84, 4.05, 26.81], [1.29, 2.2, 26.82], [6.42, 3.11, 26.88], [3.86, 6.83, 0.01], [6.44, 7.74, 0.08], [1.28, 5.89, 0.08], [3.84, 6.77, 26.81], [1.29, 4.93, 26.82], [6.42, 5.84, 26.88], [3.86, 9.56, 0.01], [6.44, 10.47, 0.08], [1.28, 8.62, 0.08], [3.84, 9.5, 26.81], [1.29, 7.66, 26.82], [6.42, 8.56, 26.88], [5.14, 0.45, 2.28], [2.58, 2.28, 2.28], [0.0, 1.36, 2.29], [3.86, 1.37, 4.5], [1.29, 0.45, 4.51], [6.43, 2.28, 4.51], [5.14, 0.46, 6.75], [0.0, 1.37, 6.74], [2.57, 2.28, 6.75], [1.28, 0.46, 8.98], [6.43, 2.28, 8.98], [3.86, 1.37, 8.99], [0.02, 1.39, 11.21], [2.57, 2.29, 11.22], [5.14, 0.45, 11.21], [6.46, -0.45, 13.39], [1.27, 0.45, 13.39], [3.88, 1.32, 13.45], [-0.01, 1.37, 15.68], [5.12, -0.49, 15.74], [6.39, 0.41, 17.9], [1.26, -0.53, 17.95], [3.84, 1.27, 18.0], [-0.0, 1.3, 20.14], [2.56, 0.38, 20.16], [5.14, -0.53, 20.16], [1.27, -0.52, 22.38], [3.85, 1.3, 22.38], [6.42, 0.38, 22.38], [2.56, 0.39, 24.6], [-0.01, 1.3, 24.61], [5.14, -0.52, 24.61], [5.14, 3.18, 2.28], [2.58, 5.01, 2.28], [0.0, 4.09, 2.29], [3.86, 4.1, 4.51], [1.29, 3.18, 4.51], [6.43, 5.01, 4.51], [5.14, 3.18, 6.74], [0.0, 4.1, 6.75], [2.57, 5.01, 6.75], [1.29, 3.19, 8.98], [6.43, 5.01, 8.98], [3.86, 4.1, 8.98], [0.02, 4.1, 11.23], [2.57, 5.01, 11.22], [5.14, 3.18, 11.22], [6.37, 2.28, 13.52], [1.35, 3.18, 13.53], [3.84, 4.11, 13.44], [-0.02, 4.06, 15.67], [4.2, 2.56, 15.74], [6.41, 3.11, 17.9], [1.34, 2.21, 17.84], [3.87, 4.05, 17.99], [-0.01, 4.03, 20.12], [2.56, 3.12, 20.16], [5.14, 2.21, 20.17], [1.28, 2.21, 22.38], [3.85, 4.03, 22.38], [6.42, 3.12, 22.39], [2.56, 3.12, 24.6], [-0.01, 4.03, 24.61], [5.14, 2.21, 24.61], [5.14, 5.91, 2.28], [2.57, 7.74, 2.28], [-0.0, 6.82, 2.29], [3.86, 6.82, 4.5], [1.29, 5.91, 4.51], [6.43, 7.74, 4.51], [5.14, 5.92, 6.75], [-0.0, 6.82, 6.75], [2.57, 7.73, 6.75], [1.28, 5.91, 8.98], [6.43, 7.74, 8.98], [3.86, 6.83, 8.98], [-0.01, 6.83, 11.21], [2.57, 7.74, 11.2], [5.14, 5.92, 11.2], [6.45, 5.04, 13.37], [1.27, 5.94, 13.45], [3.86, 6.83, 13.45], [-0.07, 6.81, 15.66], [5.19, 5.0, 15.72], [2.61, 5.67, 15.76], [6.44, 5.86, 17.94], [1.27, 4.93, 17.91], [3.86, 6.75, 17.94], [-0.01, 6.75, 20.14], [2.56, 5.84, 20.16], [5.15, 4.94, 20.16], [1.27, 4.93, 22.38], [3.85, 6.76, 22.38], [6.43, 5.85, 22.38], [2.56, 5.85, 24.6], [-0.01, 6.76, 24.62], [5.14, 4.94, 24.62], [5.14, 8.64, 2.28], [2.57, 10.46, 2.28], [-0.0, 9.55, 2.29], [3.86, 9.55, 4.51], [1.29, 8.64, 4.51], [6.43, 10.46, 4.51], [5.14, 8.64, 6.75], [-0.0, 9.56, 6.75], [2.58, 10.46, 6.75], [1.28, 8.64, 8.98], [6.43, 10.47, 8.98], [3.86, 9.56, 8.98], [-0.02, 9.55, 11.2], [2.57, 10.46, 11.2], [5.15, 8.64, 11.21], [6.45, 7.76, 13.4], [1.25, 8.63, 13.38], [3.85, 9.53, 13.49], [0.02, 9.51, 15.7], [5.12, 7.68, 15.75], [2.54, 8.46, 15.73], [6.43, 8.58, 17.93], [1.27, 7.64, 17.92], [3.82, 9.49, 17.9], [-0.01, 9.48, 20.14], [2.56, 8.56, 20.15], [5.13, 7.68, 20.14], [1.27, 7.66, 22.38], [3.85, 9.48, 22.38], [6.43, 8.57, 22.39], [2.56, 8.58, 24.6], [-0.01, 9.49, 24.61], [5.14, 7.66, 24.61], [2.55, 0.33, 15.75]]}, "notes_on_the_results": {"doubts": ["For Al in place of Mo, with one Mo vacancy, at the boundary: in this narrow cell it can travel through its periodic image, by a closed row of displaced atoms or by leaving a part of itself behind, which is no lone defect's route. Such forms, and the hops whose proposed paths do so, were set aside. "]}, "run_times": ["search for forms and paths on the learned potential PET-MAD, 25 runs (127 to 156 atoms): 3 to 2,615 s each on 8 vCPUs (AMD EPYC, Intel Xeon).", "search for forms and paths on the learned potential PET-MAD, 3 runs (155 to 157 atoms): 2,078 to 4,503 s each on 16 vCPUs (AMD EPYC, Intel Xeon).", "force constants on the learned potential PET-MAD, from which DFT's optimiser starts, 23 runs (155 to 156 atoms): 42 to 278 s each on 8 vCPUs (AMD EPYC, Intel Xeon).", "r²SCAN relaxations of forms, paths and saddles in the DFT code, 26 runs (155 to 156 atoms): 14 to 172 s each on one H100.", "r²SCAN single point, with a search for lower electronic states, in the DFT code, 27 runs (127 to 156 atoms): 33 to 78 s each on one H100.", "PBEsol stresses of the perfect crystal, for its lattice, in the DFT code (1 atoms): 5 s on 16 vCPUs (AMD EPYC).", "PBEsol single point, with a search for lower electronic states, in the DFT code, 11 runs (127 to 156 atoms): 22 to 32 s each on one H100.", "RPBE stresses of the perfect crystal, for its lattice, in the DFT code (1 atoms): 4 s on 16 vCPUs (AMD EPYC).", "RPBE single point, with a search for lower electronic states, in the DFT code, 10 runs (127 to 156 atoms): 17 to 32 s each on one H100.", "r²SCAN single point, with a search for lower electronic states, in the DFT code (156 atoms): 59 s on one H200.", "RPBE single point, with a search for lower electronic states, in the DFT code (156 atoms): 25 s on one H200.", "r²SCAN relaxations of forms, paths and saddles in the DFT code, 17 runs (127 to 128 atoms): 147 to 1,316 s each on 8 vCPUs (AMD EPYC, AMD EPYC 9755, Intel Xeon).", "r²SCAN single point, with a search for lower electronic states, in the DFT code (128 atoms): 265 s on 16 vCPUs (AMD EPYC).", "PBEsol single point, with a search for lower electronic states, in the DFT code (128 atoms): 143 s on 16 vCPUs (AMD EPYC).", "RPBE single point, with a search for lower electronic states, in the DFT code (128 atoms): 108 s on 16 vCPUs (AMD EPYC)."]}